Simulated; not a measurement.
{"formula": "Cs2CdI2Cl2", "space_group": "I4/mmm", "property": "Bader charges", "method": {"name": "r²SCAN+rVV10, with Bader's analysis of the density", "program": "our DFT code", "known_error": "In our tests on over 100 crystals, our DFT code's and VASP's mean charges of an element differed by 0.01 e in the median, and by about 0.3 e at most, in perchlorates, where our DFT code's match a calculation with all the electrons."}, "notes": ["A Bader charge is not an oxidation state: in a salt it's usually smaller, and in an alloy it also counts how the atoms share the space.", "Our own script averages the atoms' charges, and gives any maximum of the density on a bond between two like atoms of a non-metal or metalloid to those atoms.", "The values leave out spin–orbit coupling.", "The remaining notes are on the crystal's structure and ground state.", "The gap of a halide in r²SCAN+rVV10 is typically 25 to 35% too narrow, by our tests.", "With spin–orbit coupling a gap in r²SCAN+rVV10 is usually too narrow, so it needn't be nearer the real one than the gap without."], "values": {"mean_charges_e": {"Cs": 0.84, "Cd": 1.09, "I": -0.64, "Cl": -0.74}, "mean_basin_volumes_Å3": {"Cs": 37.8, "Cd": 17.0, "I": 54.8, "Cl": 29.6}}, "structure": {"cell": {"a": 5.416, "c": 18.106}, "sites": [["Cs", "4e", 0, 0, 0.3726], ["Cd", "2a", 0, 0, 0], ["I", "4e", 0, 0, 0.1605], ["Cl", "4c", 0, 0.5, 0]], "relaxed_in": "r²SCAN+rVV10", "starting_structure": "a calculated one, made by putting other elements into a structure from the Materials Project or the Crystallography Open Database and relaxing it with the learned potential PET-OMat"}, "ground_state": {"method": "r²SCAN+rVV10", "program": "our DFT code", "energy_above_hull_meV_per_atom": 0, "magnetic_order": "none"}, "run_times": {"this_property": ["Our DFT code, r²SCAN+rVV10 single point with Bader charges (7 atoms, 147 k-points): 11 s on 4 vCPUs (AMD EPYC)."]}}